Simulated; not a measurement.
{"formula": "MnIrCuGa", "space_group": "F-43m", "property": "orbital make-up of the electronic states", "method": {"name": "r²SCAN, with Löwdin's projections of the states", "program": "our DFT code", "known_error": "In our tests on 61 crystals, our DFT code and VASP agreed within 0.05 eV on a centre and 1 point on a share nine times in ten, but another choice of orbitals often changes a share by 10 to 60% of itself, and typically moves a centre by 0.1 eV, or by 0.3 for an early metal's d and 0.7 for a metal's p."}, "notes": ["Our DFT code projects the states on free atoms' orbitals, made orthogonal by Löwdin's method, and our own script averages over energy, so counts and shares are approximate.", "A shell's centre is the mean energy of the middle 80% of its filled states, over all its element's atoms, and its marks are the means around their 10% and 90% points. Its count includes its share of the bonds, so a formally empty shell has one too.", "Energies are from the Fermi level, and states are counted down to −12 eV, or −17 for Ga 4s and Ga 4p. A shell may have gaps between its marks, so its centre is a mean and needn't be a level. Weight in a distant band can pull a mark far out, and the centre too.", "Densities of states are of both spins, and are converged to about 5%, except beside narrow peaks and in dips. Those at the Fermi level are averaged over about 0.1 eV, so beside a steep edge they take in its tail.", "The rest of the states lies in shells that aren't named, such as most elements' outer s, or in no orbital, as between the atoms. Most metals' empty p shells aren't projected on, so their neighbours' counts and shares take in part of that weight.", "These states are calculated without spin–orbit coupling, which would split Ir 5d.", "The remaining notes are on the crystal's structure and ground state.", "r²SCAN can give a metal moments that are too large, or that the real one lacks, and can choose the wrong order."], "caution": "The crystal's structure or ground state is in some doubt; see the notes after the results.", "values": {"filled_shells": {"Mn 3d": {"electrons_per_atom": 5.6, "centre_eV": -3.37, "lower_mark_eV": -5.2, "upper_mark_eV": -1.4}, "Ir 5d": {"electrons_per_atom": 8.2, "centre_eV": -3.04, "lower_mark_eV": -5.4, "upper_mark_eV": -1.1}, "Cu 3d": {"electrons_per_atom": 9.7, "centre_eV": -3.12, "lower_mark_eV": -4.6, "upper_mark_eV": -1.6}, "Ga 4s": {"electrons_per_atom": 1.3, "centre_eV": -7.78, "lower_mark_eV": -9.8, "upper_mark_eV": -2.7}, "Ga 4p": {"electrons_per_atom": 2.6, "centre_eV": -4.3, "lower_mark_eV": -7.1, "upper_mark_eV": -1.1}}, "states_at_the_fermi_level_per_eV_per_atom": 0.29, "mean_states_per_eV_per_atom_in_ranges_from_the_fermi_level": {"−1.5 to 0 eV": 0.58, "−0.3 to 0 eV": 0.32, "0 to 0.3 eV": 0.26, "0 to 1.5 eV": 0.57}, "shares_at_the_fermi_level_percent": {"Ir 5d": 33, "Mn 3d": 26, "Ga 4p": 17, "Cu 3d": 8, "Ga 4s": 3, "the rest": 13}, "states_at_the_fermi_level_per_eV_per_atom_of_its_element": {"Mn 3d": 0.3, "Ir 5d": 0.38, "Cu 3d": 0.096, "Ga 4s": 0.035, "Ga 4p": 0.2}}, "structure": {"cell": {"a": 5.988}, "sites": [["Mn", "4a", 0, 0, 0], ["Ir", "4b", 0.5, 0.5, 0.5], ["Cu", "4c", 0.25, 0.25, 0.25], ["Ga", "4d", 0.75, 0.75, 0.75]], "relaxed_in": "r²SCAN", "starting_structure": "a calculated one from the Open Quantum Materials Database"}, "ground_state": {"method": "r²SCAN", "program": "our DFT code", "energy_above_hull_meV_per_atom": 58, "magnetic_order": "antiferromagnetic"}, "notes_on_the_results": {"notes": ["Within 1.5 eV of the Fermi level the density of states, per eV and atom and averaged over about 0.1 eV, is highest (1.55) at the lower end of that range. Within 1.5 eV of the Fermi level it is lowest (0.25) at +0.20 eV.", "The remaining notes are on the crystal's structure and ground state.", "In its magnetic order, a distortion strains the crystal by up to 0.3%, which is averaged out in the structure that is given."]}, "run_times": {"this_property": ["Our DFT code, r²SCAN single point with density of states (8 atoms, 10×10×10 k-mesh, 18×18×18 k-mesh for the density of states, spin-polarised): 34 s on 16 vCPUs (AMD EPYC)."]}}